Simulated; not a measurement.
{"formula": "Cu3Ge", "space_group": "P6_3/mmc", "property": "relaxed structure and formation energy", "method": {"name": "r²SCAN", "program": "dft", "known_error": "On alloys and other crystals with few anions or none in our tests, it missed measured formation enthalpies by 0.05 eV per atom and volumes by 1.5% on average. Its competing phases and elements may have used one too. Put on one zero, their energies agreed within 0.13 meV per atom in nine of ten, but about one magnetic run in fifty ended in another state."}, "notes": ["A learned potential took the relaxation's first steps, and DFT finished it. No distortion of lower symmetry was looked for, except any that an order of spins or orbitals brings, so the crystal may be unstable against one.", "The hull is built from a list of measured and predicted phases of these elements, in the same method. Most of those were relaxed by a learned potential and then loosely by DFT, which in a few left the potential's cell as it was.", "In our tests the cohesive energies of 22 transition metals missed by 0.4 eV per atom on average, and a compound carries its elements' errors in proportion.", "The states at the Fermi level are averaged over about 0.1 eV.", "The formation energy is relative to fcc Cu and diamond Ge.", "The relaxed crystal is itself among the listed phases, one from the Materials Project."], "structure": {"cell": {"a": 5.224, "c": 4.191}, "sites": [["Cu", "6h", 0.8356, 0.6712, 0.25], ["Ge", "2c", "1/3", "2/3", 0.25]], "relaxed_in": "r²SCAN", "before_relaxation": {"source": "a calculated one from the Alexandria database", "space_group": "P6_3/mmc", "cell": {"a": 5.31, "c": 4.204}, "sites": [["Cu", "6h", 0.8354, 0.6708, 0.25], ["Ge", "2c", "1/3", "2/3", 0.25]]}}, "values": {"formation_energy_eV_per_atom": 0.019, "energy_above_hull_meV_per_atom": 19, "cohesive_energy_eV_per_atom": 3.87, "band_gap_eV": 0.0, "states_at_fermi_level_per_eV_per_atom": 0.25, "unenhanced_sommerfeld_coefficient_mJ_per_K2_per_mol_of_atoms": 0.6, "density_g_per_cm3": 8.83, "volume_Å3_per_atom": 12.38, "magnetic_order": "none", "dimensions_of_bonding": 3, "is_polar": false, "nearest_neighbours_Å": {"Cu–Cu": 2.57, "Cu–Ge": 2.59}, "neighbours": {"Cu": "8 Cu (4 at 2.57, 2 at 2.58 and 2 at 2.65 Å) and 4 Ge (2 at 2.59 and 2 at 2.61 Å) [anticuboctahedron]", "Ge": "12 Cu (6 at 2.59 and 6 at 2.61 Å) [anticuboctahedron]"}, "shortest_distances_of_other_pairs_Å": {"Ge–Ge": 3.67}, "lowest_mixture_of_other_formulas": [{"formula": "Cu", "share_of_atoms": 0.75}, {"formula": "Ge", "share_of_atoms": 0.25}], "energy_above_that_mixture_meV_per_atom": 19}, "notes_on_the_results": {"notes": ["Another structure of this formula, one from the Materials Project in space group Pmmn, lies 4 meV per atom below the crystal, which counts as a tie, and has nearly the same volume.", "No lower state came from starting with parallel spins."]}, "run_times": {"relaxation_and_ground_state": ["The learned potential PET-MAD, first guess at the structure, which DFT may not use (8 atoms): 19 s on 4 vCPUs (AMD EPYC).", "r²SCAN single point, 5 runs (8 atoms): from 9 s (441 k-points, light settings) to 17 s (1,200 k-points) on 4 vCPUs (AMD EPYC), summing to 62 s.", "r²SCAN relaxation (8 atoms, 441 k-points, 6 steps): 17 s on 4 vCPUs (AMD EPYC).", "r²SCAN relaxation (8 atoms, 1,200 k-points, 5 steps): 14 s on 16 vCPUs (AMD EPYC).", "r²SCAN single point with band energies (8 atoms, 640 k-points, bands at 209 k-points): 18 s on 4 vCPUs (AMD EPYC).", "Together these used 11 vCPU-minutes."]}}